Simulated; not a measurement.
{"material": "AuAl₂ on Cd₂SeTe(110)", "family": "semiconductors under one contact", "design": {"semiconductor": "Cd2SeTe", "face": "(110)", "contact": "AuAl2"}, "name": "AuAl₂ on Cd₂SeTe(110)", "semiconductor": "Cd2SeTe", "semiconductor_face": "(110)", "contact": "AuAl2", "contact_structure": "fluorite type", "contact_space_group": "Fm-3m", "spin": "none, so any magnetic order is left out", "terminating_element": null, "segregated_element": null, "method": "Periodic cells of alternating semiconductor and contact, each with two interfaces and its own orientation of the contact, which takes the strain. The learned potential PET-MAD chose each cell's endings and arrangement. Our DFT code then relaxed all but the semiconductor's middle in r²SCAN (PAW, 480 eV). A barrier joins r²SCAN's Fermi level to the bulk's HSE06 band edges through the electrostatic potential in that middle, with spin–orbit coupling in the valence edge. It and the interface energy are means of the cell's two interfaces. The interface energy is against the bulk semiconductor and the strained contact, whose strain energy is the learned potential's, at the chemical potentials given, which are in the middle of any range that is left free, and against the pure element for any added atoms. That with no reservoir has each cell at the potentials that favour it least, of those that the two crystals allow with the difference between the two mixed elements held as given. A relaxation has settled once its forces are under 0.12 eV/Å and the next step promises under 0.03 eV, or once they are under 0.35 eV/Å and two steps have gained under 0.03 eV.", "check_against_measurements": {"summary": "The calculated electron barriers were compared with 84 published values, for cleanly laid metals and a few silicides on 16 semiconductors, and their difference between two semiconductors under one contact was 0.42 eV off (root mean square), or 0.38 eV without two partly finished cases. Diamond, SiC, GaN and ZnO were then set aside, as their barriers had been 0.6 to 1.2 eV off in separate checks of changing the contact, and on the other eleven it was 0.30 eV off, against 0.58 eV for predicting none, with barriers that were 0.16 eV too low on average, and nearly 0.4 eV on ZnS, ZnTe and CdTe. The difference between two contacts on one III–V crystal was worse than predicting none, and so was that between two nitrides or other such compounds on Si or Ge. On Ge, counting a later comparison, six of the seven contacts that were calculated under 0.35 eV measure 0.49 to 0.60. The ordered alloys, InAs, GaSb, AlSb, AlP, BP, BAs, BeTe, CdSe, the polar faces of CdS, compound contacts on any of these but Si and Ge, hole barriers, interface energies and the effect of changing the face are unchecked.", "properties": {"electron barrier": {"bar": "missed, with an error in a change of 0.42 eV, against a bar of 0.40 and 1.50 for predicting no change, once two partly finished cases are counted", "least_change_taken_as_resolved": "0.45 eV"}}, "failed": {"a barrier's change between two contacts on one III–V crystal": "an error in a change of 0.22 eV, against a bar of 0.40 and 0.17 for predicting no change", "a barrier's change between two nitrides or other such compounds on Si or Ge": "an error in a change of 0.36 eV, against a bar of 0.40 and 0.26 for predicting no change"}}, "notes": ["every interface is clean and at 0 K; the search lets the outer 3 to 4 Å of each crystal mix, which for a reactive metal can take up most or all of the contact, as that may be only 11 Å thick", "the search is short and can miss the lowest arrangement, and the barriers have no image lowering or band bending", "the k-mesh is shifted to leave out the zone's centre, so states at a band's very edge aren't sampled; a negative barrier means that the Fermi level lies in the band, and its size is rough", "VASP supplied the band edges' small steps from the k-mesh to the true extrema, and the spin–orbit shift", "the two mixed elements' chemical potentials differ as the energies of formation of CdSe and CdTe do, or as nearly as the contact allows", "Cd₂SeTe is an ordered crystal, which stands for the alloy with equal parts", "a parent compound's calculated gap is 0.2 to 0.4 eV too narrow, so this crystal's is probably narrower than the real alloy's"], "caution": "Some of these results are doubtful; see the notes after them.", "electron_barrier_eV": 0.03, "hole_barrier_eV": 1.07, "hse06_band_gap_eV": 1.1, "interface_energy_J_per_m2": 0.65, "interface_energy_with_no_reservoir_J_per_m2": 0.96, "values_are": "means over the cells", "cells_without_a_result": 0, "barrier_standard_error_eV": 0.09, "barrier_standard_error_is": "from the difference between a cell's two interfaces", "chemical_potentials_against_the_elements_eV": {"Cd": -0.55, "Se": -0.95, "Te": -0.55, "Au": -0.73, "Al": -0.36}, "cells": [{"contact_face": "(110)", "contact_strains_percent": [5.9, 5.2], "area_angstrom2": 56.9, "formula": "Al28Au14Cd19Se12Te10", "electron_barrier_eV": 0.21, "hole_barrier_eV": 0.89, "interface_energy_J_per_m2": 0.4, "rough_electron_barriers_at_the_semiconductors_upper_and_lower_faces_from_the_field_in_its_middle_eV": [0.46, -0.04], "k_mesh": [4, 4, 1], "largest_force_eV_per_angstrom": 0.104, "relaxation_settled": true, "thickest_mixed_layer_angstrom": 0.0, "contact_atoms": 42, "contact_atoms_over_3.6_angstrom_from_the_semiconductors": 30, "structure_from_the_learned_potential": {"lattice_angstrom": [[4.501, 6.324, 0.0], [-4.501, 6.324, 0.0], [-4.36, -0.066, 36.994]], "species": ["Au", "Au", "Al", "Al", "Al", "Al", "Au", "Au", "Al", "Al", "Al", "Al", "Se", "Se", "Cd", "Te", "Te", "Cd", "Cd", "Se", "Cd", "Se", "Cd", "Cd", "Te", "Cd", "Te", "Se", "Cd", "Se", "Cd", "Cd", "Te", "Cd", "Te", "Se", "Cd", "Se", "Cd", "Cd", "Te", "Cd", "Te", "Se", "Cd", "Se", "Cd", "Cd", "Cd", "Te", "Te", "Se", "Se", "Au", "Au", "Al", "Al", "Al", "Al", "Al", "Al", "Al", "Al", "Au", "Au", "Al", "Al", "Al", "Al", "Au", "Au", "Al", "Al", "Al", "Al", "Au", "Au", "Al", "Al", "Al", "Al", "Au", "Au"], "cartesian_positions_angstrom": [[-0.006, 4.775, -14.79], [-0.001, 11.099, -14.79], [2.247, 3.375, -14.792], [-2.254, 3.333, -14.749], [-2.254, 6.206, -14.754], [2.246, 6.223, -14.734], [-2.256, 7.972, -12.909], [2.246, 7.927, -12.814], [0.041, 9.356, -12.84], [-0.049, 3.031, -12.84], [0.003, 0.176, -12.812], [-0.01, 6.502, -12.814], [0.114, 11.141, -11.006], [-0.134, 4.82, -11.008], [2.239, 3.631, -10.887], [2.255, 8.069, -9.43], [-2.245, 7.899, -8.968], [4.356, 6.408, -8.683], [0.159, 6.405, -8.686], [0.02, 11.018, -6.705], [2.25, 3.272, -6.718], [-0.023, 4.694, -6.706], [-2.253, 3.117, -6.918], [0.0, 12.537, -4.5], [-2.25, 7.905, -4.5], [0.0, 6.213, -4.5], [2.25, 7.905, -4.5], [0.0, 11.068, -2.25], [2.25, 3.273, -2.25], [0.0, 4.744, -2.25], [-2.25, 3.273, -2.25], [0.0, 12.537, 0.0], [-2.25, 7.905, 0.0], [0.0, 6.213, 0.0], [2.25, 7.905, 0.0], [0.0, 11.068, 2.25], [2.25, 3.273, 2.25], [0.0, 4.744, 2.25], [-2.25, 3.273, 2.25], [0.0, 12.537, 4.5], [-2.25, 7.905, 4.5], [0.0, 6.213, 4.5], [2.25, 7.905, 4.5], [0.003, 10.958, 6.618], [2.256, 3.173, 6.881], [0.003, 4.634, 6.618], [-2.245, 3.174, 6.882], [-0.039, 0.047, 8.574], [-0.039, 6.371, 8.574], [-2.251, 7.928, 9.256], [2.25, 7.929, 9.256], [0.513, 11.032, 10.654], [0.513, 4.708, 10.654], [-2.096, 7.886, 12.239], [2.404, 7.886, 12.241], [0.12, 9.31, 12.278], [0.12, 2.985, 12.278], [0.15, 0.087, 12.298], [0.15, 6.411, 12.298], [-2.118, 6.191, 14.197], [2.382, 6.19, 14.198], [2.376, 3.242, 14.204], [-2.125, 3.244, 14.205], [0.123, 11.03, 14.302], [0.124, 4.705, 14.302], [0.134, 2.986, 16.248], [0.134, 9.31, 16.249], [0.135, 0.106, 16.248], [0.134, 6.431, 16.248], [-2.114, 7.869, 16.212], [2.386, 7.871, 16.214], [2.386, 6.183, 18.238], [-2.114, 6.19, 18.242], [2.387, 3.224, 18.242], [-2.114, 3.234, 18.241], [0.136, 11.033, 18.223], [0.138, 4.709, 18.223], [0.141, 3.004, 20.212], [0.133, 9.328, 20.212], [0.136, 0.088, 20.218], [0.138, 6.412, 20.218], [-2.113, 7.866, 20.285], [2.388, 7.87, 20.273]]}, "structure_relaxed_in_r2scan": {"lattice_angstrom": [[4.501, 6.324, 0.0], [-4.501, 6.324, 0.0], [-4.361, -0.051, 37.027]], "species": ["Au", "Au", "Al", "Al", "Al", "Al", "Au", "Au", "Al", "Al", "Al", "Al", "Se", "Se", "Cd", "Te", "Te", "Cd", "Cd", "Se", "Cd", "Se", "Cd", "Cd", "Te", "Cd", "Te", "Se", "Cd", "Se", "Cd", "Cd", "Te", "Cd", "Te", "Se", "Cd", "Se", "Cd", "Cd", "Te", "Cd", "Te", "Se", "Cd", "Se", "Cd", "Cd", "Cd", "Te", "Te", "Se", "Se", "Au", "Au", "Al", "Al", "Al", "Al", "Al", "Al", "Al", "Al", "Au", "Au", "Al", "Al", "Al", "Al", "Au", "Au", "Al", "Al", "Al", "Al", "Au", "Au", "Al", "Al", "Al", "Al", "Au", "Au"], "cartesian_positions_angstrom": [[0.001, 4.754, -14.834], [-0.005, 11.078, -14.834], [2.249, 3.367, -14.83], [-2.252, 3.357, -14.785], [-2.252, 6.178, -14.772], [2.248, 6.17, -14.768], [-2.256, 7.952, -12.93], [2.244, 7.908, -12.904], [0.07, 9.378, -12.841], [-0.079, 3.053, -12.841], [-0.009, 0.145, -12.84], [-0.002, 6.469, -12.84], [0.117, 11.154, -11.0], [-0.131, 4.83, -11.0], [2.244, 3.603, -10.937], [2.252, 8.078, -9.358], [-2.249, 7.91, -8.953], [4.357, 6.408, -8.673], [0.148, 6.406, -8.674], [0.023, 11.022, -6.69], [2.25, 3.288, -6.72], [-0.023, 4.698, -6.691], [-2.251, 3.129, -6.896], [0.0, 12.537, -4.5], [-2.25, 7.905, -4.5], [0.0, 6.213, -4.5], [2.25, 7.905, -4.5], [0.0, 11.068, -2.25], [2.25, 3.273, -2.25], [0.0, 4.744, -2.25], [-2.25, 3.273, -2.25], [0.0, 12.537, 0.0], [-2.25, 7.905, 0.0], [0.0, 6.213, 0.0], [2.25, 7.905, 0.0], [0.0, 11.068, 2.25], [2.25, 3.273, 2.25], [0.0, 4.744, 2.25], [-2.25, 3.273, 2.25], [0.0, 12.537, 4.5], [-2.25, 7.905, 4.5], [0.0, 6.213, 4.5], [2.25, 7.905, 4.5], [0.011, 10.954, 6.601], [2.263, 3.185, 6.885], [0.011, 4.63, 6.6], [-2.237, 3.186, 6.891], [-0.041, 0.045, 8.553], [-0.045, 6.37, 8.552], [-2.253, 7.929, 9.218], [2.249, 7.925, 9.231], [0.447, 11.015, 10.627], [0.433, 4.689, 10.624], [-2.094, 7.875, 12.301], [2.407, 7.874, 12.303], [0.127, 9.33, 12.293], [0.134, 3.006, 12.295], [0.16, 0.045, 12.299], [0.162, 6.368, 12.298], [-2.108, 6.147, 14.2], [2.392, 6.141, 14.196], [2.384, 3.276, 14.203], [-2.117, 3.282, 14.206], [0.129, 11.027, 14.35], [0.13, 4.703, 14.35], [0.135, 2.975, 16.257], [0.136, 9.298, 16.258], [0.133, 0.114, 16.254], [0.138, 6.437, 16.255], [-2.114, 7.867, 16.218], [2.386, 7.868, 16.218], [2.386, 6.194, 18.243], [-2.114, 6.205, 18.251], [2.387, 3.21, 18.245], [-2.114, 3.211, 18.246], [0.137, 11.033, 18.219], [0.139, 4.708, 18.219], [0.143, 3.018, 20.209], [0.131, 9.342, 20.208], [0.14, 0.067, 20.222], [0.136, 6.391, 20.221], [-2.113, 7.871, 20.292], [2.388, 7.862, 20.276]]}}, {"contact_face": "(100)", "contact_strains_percent": [5.2, -0.1], "area_angstrom2": 113.9, "formula": "Al55Au24Cd39Se27Te20", "electron_barrier_eV": -0.07, "hole_barrier_eV": 1.16, "interface_energy_J_per_m2": 0.78, "rough_electron_barriers_at_the_semiconductors_upper_and_lower_faces_from_the_field_in_its_middle_eV": [-0.01, -0.12], "k_mesh": [4, 2, 1], "largest_force_eV_per_angstrom": 0.071, "relaxation_settled": true, "thickest_mixed_layer_angstrom": 0.3, "contact_atoms": 79, "contact_atoms_over_3.6_angstrom_from_the_semiconductors": 49, "structure_from_the_learned_potential": {"lattice_angstrom": [[0.0, 6.324, 0.0], [-18.003, 0.0, 0.0], [8.51, -1.24, 36.794]], "species": ["Al", "Al", "Al", "Al", "Al", "Al", "Al", "Al", "Al", "Al", "Al", "Al", "Au", "Au", "Au", "Au", "Au", "Au", "Al", "Al", "Al", "Al", "Al", "Al", "Al", "Se", "Al", "Al", "Al", "Se", "Se", "Se", "Se", "Se", "Te", "Te", "Te", "Te", "Cd", "Cd", "Cd", "Cd", "Se", "Cd", "Se", "Cd", "Se", "Cd", "Se", "Cd", "Cd", "Te", "Cd", "Te", "Cd", "Te", "Cd", "Te", "Se", "Cd", "Se", "Cd", "Se", "Cd", "Se", "Cd", "Cd", "Te", "Cd", "Te", "Cd", "Te", "Cd", "Te", "Se", "Cd", "Se", "Cd", "Se", "Cd", "Se", "Cd", "Cd", "Te", "Cd", "Te", "Cd", "Te", "Cd", "Te", "Se", "Cd", "Se", "Cd", "Se", "Cd", "Se", "Cd", "Cd", "Cd", "Cd", "Cd", "Te", "Te", "Te", "Te", "Se", "Se", "Se", "Se", "Se", "Cd", "Cd", "Cd", "Al", "Al", "Al", "Al", "Al", "Al", "Al", "Al", "Al", "Au", "Au", "Au", "Au", "Au", "Au", "Al", "Al", "Al", "Al", "Al", "Al", "Al", "Al", "Al", "Al", "Al", "Al", "Au", "Au", "Au", "Au", "Au", "Au", "Al", "Al", "Al", "Al", "Al", "Al", "Al", "Al", "Al", "Al", "Al", "Al", "Au", "Au", "Au", "Au", "Au", "Au"], "cartesian_positions_angstrom": [[-12.202, 0.298, -15.271], [-0.152, 3.262, -15.286], [-15.035, 0.196, -15.271], [-0.163, 0.21, -15.277], [-12.163, 3.221, -15.22], [-8.962, 3.286, -15.213], [-6.002, 3.347, -15.214], [-6.049, 0.185, -15.16], [-8.922, 0.321, -15.177], [-3.039, 0.203, -15.175], [-15.036, 3.215, -15.158], [-3.05, 3.279, -15.158], [-10.616, 4.984, -14.188], [-16.611, 4.877, -14.026], [-4.534, 4.927, -13.835], [-1.581, 1.737, -13.674], [-7.363, 1.899, -13.618], [-13.551, 1.696, -13.439], [-11.361, 0.6, -12.572], [-15.125, -0.062, -12.51], [-12.542, 3.764, -12.436], [-17.827, 0.336, -12.454], [0.024, 3.267, -12.46], [-9.159, 4.049, -12.392], [-5.672, 0.349, -12.354], [-9.314, 1.722, -11.796], [-15.596, 2.471, -11.771], [-3.226, 1.749, -11.774], [-6.201, 2.942, -11.458], [-4.069, 4.052, -11.261], [-7.393, 5.092, -11.116], [-11.014, 4.985, -10.97], [-14.372, 4.59, -10.936], [-0.787, 4.99, -10.965], [-2.222, 1.552, -9.175], [-15.732, 1.581, -9.112], [-11.378, 1.709, -9.062], [-6.561, 1.674, -9.036], [-4.386, 6.058, -9.075], [-17.931, -0.104, -8.744], [-13.457, -0.087, -8.699], [-9.011, 0.226, -8.805], [-13.528, 4.643, -6.64], [-15.779, 3.211, -6.782], [-8.988, 4.782, -6.788], [-11.22, 3.248, -6.752], [-4.493, 4.741, -6.772], [-6.749, 3.316, -6.719], [-0.045, 4.635, -6.673], [-2.334, 3.183, -6.817], [-13.502, 6.213, -4.5], [-15.753, 1.58, -4.5], [-9.002, 6.213, -4.5], [-11.252, 1.58, -4.5], [-4.501, 6.213, -4.5], [-6.751, 1.58, -4.5], [0.0, 6.213, -4.5], [-2.25, 1.58, -4.5], [-13.502, 4.744, -2.25], [-15.753, 3.273, -2.25], [-9.002, 4.744, -2.25], [-11.252, 3.273, -2.25], [-4.501, 4.744, -2.25], [-6.751, 3.273, -2.25], [0.0, 4.744, -2.25], [-2.25, 3.273, -2.25], [-13.502, 6.213, 0.0], [-15.753, 1.58, 0.0], [-9.002, 6.213, 0.0], [-11.252, 1.58, 0.0], [-4.501, 6.213, 0.0], [-6.751, 1.58, 0.0], [0.0, 6.213, 0.0], [-2.25, 1.58, 0.0], [-13.502, 4.744, 2.25], [-15.753, 3.273, 2.25], [-9.002, 4.744, 2.25], [-11.252, 3.273, 2.25], [-4.501, 4.744, 2.25], [-6.751, 3.273, 2.25], [0.0, 4.744, 2.25], [-2.25, 3.273, 2.25], [-13.502, 6.213, 4.5], [-15.753, 1.58, 4.5], [-9.002, 6.213, 4.5], [-11.252, 1.58, 4.5], [-4.501, 6.213, 4.5], [-6.751, 1.58, 4.5], [0.0, 6.213, 4.5], [-2.25, 1.58, 4.5], [-13.396, 4.723, 6.725], [-15.604, 3.26, 6.749], [-9.1, 4.767, 6.8], [-11.239, 3.086, 6.93], [-4.575, 4.636, 6.646], [-6.91, 3.263, 6.773], [0.069, 4.631, 6.633], [-2.254, 3.252, 6.78], [-17.829, 0.311, 8.281], [-4.622, 0.3, 8.318], [-13.534, -0.019, 8.823], [-8.981, -0.012, 8.981], [-2.223, 1.497, 8.929], [-15.647, 1.785, 9.129], [-6.809, 1.78, 9.186], [-11.292, 1.588, 9.408], [-14.028, 4.518, 11.046], [-8.448, 4.567, 11.187], [-4.714, 0.096, 11.502], [-17.521, 0.16, 11.5], [-2.073, 3.489, 11.623], [-6.667, 2.191, 12.277], [-12.026, 1.632, 12.412], [-15.212, 2.258, 12.376], [-15.618, 5.379, 12.775], [-6.612, 5.276, 12.82], [-9.893, 5.711, 12.819], [-12.537, 5.244, 12.832], [-9.429, 2.267, 12.923], [-3.631, 1.935, 12.975], [-0.486, 1.958, 12.984], [-3.473, 5.072, 13.056], [-0.663, 5.066, 13.056], [-16.972, 3.623, 14.17], [-5.134, 3.599, 14.187], [-14.04, 0.499, 14.184], [-11.044, 3.71, 14.186], [-8.043, 0.562, 14.228], [-2.066, 0.459, 14.345], [-12.558, 2.11, 15.641], [-15.505, 2.066, 15.669], [-15.531, 5.247, 15.675], [-6.574, 5.247, 15.69], [-9.544, 5.263, 15.677], [-12.565, 5.253, 15.691], [-6.576, 2.078, 15.739], [-9.571, 2.135, 15.735], [-0.503, 2.097, 15.77], [-3.592, 2.097, 15.778], [-0.493, 5.206, 15.808], [-3.609, 5.184, 15.805], [-11.06, 0.511, 17.141], [-8.074, 3.701, 17.18], [-17.013, 0.503, 17.187], [-14.04, 3.684, 17.16], [-5.074, 0.481, 17.203], [-2.038, 3.653, 17.203], [-6.57, 2.088, 18.637], [-3.546, 5.24, 18.667], [-12.577, 2.061, 18.63], [-9.582, 5.263, 18.631], [-0.512, 2.102, 18.674], [-15.537, 5.244, 18.643], [-9.564, 2.083, 18.623], [-6.556, 5.226, 18.642], [-15.53, 2.095, 18.634], [-12.556, 5.265, 18.631], [-3.556, 2.072, 18.653], [-0.526, 5.253, 18.682], [-11.098, 3.656, 20.078], [-8.051, 0.494, 20.103], [-17.008, 3.692, 20.147], [-14.063, 0.482, 20.126], [-5.067, 3.635, 20.115], [-2.033, 0.529, 20.128]]}, "structure_relaxed_in_r2scan": {"lattice_angstrom": [[0.0, 6.324, 0.0], [-18.003, 0.0, 0.0], [8.493, -1.238, 36.786]], "species": ["Al", "Al", "Al", "Al", "Al", "Al", "Al", "Al", "Al", "Al", "Al", "Al", "Au", "Au", "Au", "Au", "Au", "Au", "Al", "Al", "Al", "Al", "Al", "Al", "Al", "Se", "Al", "Al", "Al", "Se", "Se", "Se", "Se", "Se", "Te", "Te", "Te", "Te", "Cd", "Cd", "Cd", "Cd", "Se", "Cd", "Se", "Cd", "Se", "Cd", "Se", "Cd", "Cd", "Te", "Cd", "Te", "Cd", "Te", "Cd", "Te", "Se", "Cd", "Se", "Cd", "Se", "Cd", "Se", "Cd", "Cd", "Te", "Cd", "Te", "Cd", "Te", "Cd", "Te", "Se", "Cd", "Se", "Cd", "Se", "Cd", "Se", "Cd", "Cd", "Te", "Cd", "Te", "Cd", "Te", "Cd", "Te", "Se", "Cd", "Se", "Cd", "Se", "Cd", "Se", "Cd", "Cd", "Cd", "Cd", "Cd", "Te", "Te", "Te", "Te", "Se", "Se", "Se", "Se", "Se", "Cd", "Cd", "Cd", "Al", "Al", "Al", "Al", "Al", "Al", "Al", "Al", "Al", "Au", "Au", "Au", "Au", "Au", "Au", "Al", "Al", "Al", "Al", "Al", "Al", "Al", "Al", "Al", "Al", "Al", "Al", "Au", "Au", "Au", "Au", "Au", "Au", "Al", "Al", "Al", "Al", "Al", "Al", "Al", "Al", "Al", "Al", "Al", "Al", "Au", "Au", "Au", "Au", "Au", "Au"], "cartesian_positions_angstrom": [[-12.167, 0.285, -15.251], [-0.152, 3.289, -15.265], [-15.009, 0.143, -15.24], [-0.148, 0.157, -15.254], [-12.137, 3.22, -15.192], [-8.972, 3.304, -15.189], [-6.006, 3.351, -15.201], [-6.057, 0.183, -15.159], [-8.943, 0.288, -15.134], [-3.046, 0.198, -15.204], [-15.0, 3.251, -15.156], [-3.055, 3.266, -15.176], [-10.633, 4.964, -14.131], [-16.595, 4.853, -13.962], [-4.511, 4.942, -13.821], [-1.582, 1.707, -13.715], [-7.365, 1.907, -13.633], [-13.547, 1.698, -13.479], [-11.374, 0.586, -12.555], [-15.112, -0.04, -12.48], [-12.513, 3.744, -12.428], [-17.833, 0.322, -12.435], [-0.026, 3.265, -12.461], [-9.116, 3.997, -12.406], [-5.678, 0.353, -12.355], [-9.324, 1.69, -11.796], [-15.576, 2.541, -11.86], [-3.225, 1.743, -11.787], [-6.178, 2.957, -11.493], [-4.054, 4.045, -11.243], [-7.395, 5.071, -11.107], [-10.98, 4.955, -10.984], [-14.337, 4.598, -10.928], [-0.808, 4.987, -10.947], [-2.22, 1.533, -9.142], [-15.752, 1.61, -9.13], [-11.389, 1.687, -9.033], [-6.575, 1.68, -9.054], [-4.399, 6.061, -9.106], [-17.921, -0.115, -8.74], [-13.502, -0.055, -8.652], [-9.008, 0.226, -8.798], [-13.537, 4.638, -6.618], [-15.786, 3.204, -6.801], [-8.987, 4.779, -6.77], [-11.22, 3.268, -6.767], [-4.499, 4.758, -6.76], [-6.741, 3.316, -6.748], [-0.04, 4.636, -6.651], [-2.342, 3.198, -6.84], [-13.502, 6.213, -4.5], [-15.753, 1.58, -4.5], [-9.002, 6.213, -4.5], [-11.252, 1.58, -4.5], [-4.501, 6.213, -4.5], [-6.751, 1.58, -4.5], [0.0, 6.213, -4.5], [-2.25, 1.58, -4.5], [-13.502, 4.744, -2.25], [-15.753, 3.273, -2.25], [-9.002, 4.744, -2.25], [-11.252, 3.273, -2.25], [-4.501, 4.744, -2.25], [-6.751, 3.273, -2.25], [0.0, 4.744, -2.25], [-2.25, 3.273, -2.25], [-13.502, 6.213, 0.0], [-15.753, 1.58, 0.0], [-9.002, 6.213, 0.0], [-11.252, 1.58, 0.0], [-4.501, 6.213, 0.0], [-6.751, 1.58, 0.0], [0.0, 6.213, 0.0], [-2.25, 1.58, 0.0], [-13.502, 4.744, 2.25], [-15.753, 3.273, 2.25], [-9.002, 4.744, 2.25], [-11.252, 3.273, 2.25], [-4.501, 4.744, 2.25], [-6.751, 3.273, 2.25], [0.0, 4.744, 2.25], [-2.25, 3.273, 2.25], [-13.502, 6.213, 4.5], [-15.753, 1.58, 4.5], [-9.002, 6.213, 4.5], [-11.252, 1.58, 4.5], [-4.501, 6.213, 4.5], [-6.751, 1.58, 4.5], [0.0, 6.213, 4.5], [-2.25, 1.58, 4.5], [-13.383, 4.738, 6.719], [-15.582, 3.274, 6.748], [-9.099, 4.767, 6.77], [-11.237, 3.087, 6.938], [-4.574, 4.625, 6.63], [-6.915, 3.269, 6.781], [0.075, 4.618, 6.615], [-2.25, 3.256, 6.802], [-17.821, 0.29, 8.276], [-4.638, 0.267, 8.335], [-13.533, -0.012, 8.85], [-8.967, -0.018, 8.962], [-2.227, 1.461, 8.907], [-15.657, 1.793, 9.095], [-6.806, 1.787, 9.167], [-11.27, 1.584, 9.372], [-14.023, 4.517, 11.075], [-8.401, 4.581, 11.172], [-4.726, 0.068, 11.476], [-17.506, 0.141, 11.478], [-2.06, 3.509, 11.592], [-6.66, 2.221, 12.368], [-12.051, 1.622, 12.476], [-15.206, 2.297, 12.491], [-15.627, 5.385, 12.791], [-6.606, 5.287, 12.82], [-9.872, 5.65, 12.82], [-12.537, 5.25, 12.843], [-9.449, 2.237, 12.925], [-3.614, 1.953, 12.962], [-0.48, 1.959, 12.963], [-3.46, 5.096, 13.042], [-0.675, 5.091, 13.042], [-17.02, 3.64, 14.219], [-5.102, 3.629, 14.234], [-14.049, 0.483, 14.231], [-11.04, 3.706, 14.21], [-8.06, 0.547, 14.241], [-2.063, 0.478, 14.339], [-12.564, 2.116, 15.658], [-15.525, 2.062, 15.692], [-15.556, 5.251, 15.688], [-6.573, 5.236, 15.693], [-9.556, 5.263, 15.688], [-12.573, 5.239, 15.699], [-6.577, 2.088, 15.728], [-9.565, 2.139, 15.745], [-0.516, 2.072, 15.769], [-3.585, 2.072, 15.776], [-0.516, 5.232, 15.804], [-3.583, 5.216, 15.804], [-11.072, 0.507, 17.156], [-8.08, 3.703, 17.215], [-17.011, 0.497, 17.196], [-14.06, 3.683, 17.176], [-5.096, 0.48, 17.197], [-2.043, 3.653, 17.208], [-6.584, 2.075, 18.649], [-3.541, 5.248, 18.65], [-12.588, 2.056, 18.625], [-9.588, 5.281, 18.646], [-0.522, 2.096, 18.668], [-15.554, 5.232, 18.664], [-9.573, 2.066, 18.642], [-6.567, 5.234, 18.661], [-15.556, 2.111, 18.646], [-12.573, 5.275, 18.645], [-3.548, 2.061, 18.64], [-0.539, 5.258, 18.677], [-11.109, 3.658, 20.064], [-8.052, 0.491, 20.141], [-17.044, 3.688, 20.139], [-14.091, 0.497, 20.114], [-5.041, 3.635, 20.093], [-2.036, 0.526, 20.138]]}}, {"contact_face": "(100)", "contact_strains_percent": [5.9, -0.8], "area_angstrom2": 113.9, "formula": "Al52Au24Cd40Se24Te20", "electron_barrier_eV": -0.13, "hole_barrier_eV": 1.23, "interface_energy_J_per_m2": 0.78, "rough_electron_barriers_at_the_semiconductors_upper_and_lower_faces_from_the_field_in_its_middle_eV": [0.12, -0.39], "k_mesh": [4, 2, 1], "largest_force_eV_per_angstrom": 0.063, "relaxation_settled": true, "thickest_mixed_layer_angstrom": 0.0, "contact_atoms": 76, "contact_atoms_over_3.6_angstrom_from_the_semiconductors": 50, "structure_from_the_learned_potential": {"lattice_angstrom": [[9.002, 0.0, 0.0], [0.0, 12.648, 0.0], [-2.238, 1.952, 36.318]], "species": ["Al", "Al", "Al", "Al", "Al", "Al", "Al", "Al", "Al", "Al", "Al", "Al", "Au", "Au", "Au", "Au", "Au", "Au", "Al", "Al", "Al", "Al", "Al", "Al", "Al", "Al", "Al", "Al", "Se", "Se", "Se", "Se", "Te", "Te", "Te", "Te", "Cd", "Cd", "Cd", "Cd", "Se", "Cd", "Se", "Cd", "Se", "Cd", "Se", "Cd", "Cd", "Te", "Cd", "Te", "Cd", "Te", "Cd", "Te", "Se", "Cd", "Se", "Cd", "Se", "Cd", "Se", "Cd", "Cd", "Te", "Cd", "Te", "Cd", "Te", "Cd", "Te", "Se", "Cd", "Se", "Cd", "Se", "Cd", "Se", "Cd", "Cd", "Te", "Cd", "Te", "Cd", "Te", "Cd", "Te", "Se", "Cd", "Se", "Cd", "Se", "Cd", "Se", "Cd", "Cd", "Cd", "Cd", "Cd", "Te", "Te", "Te", "Te", "Se", "Se", "Se", "Se", "Cd", "Cd", "Cd", "Cd", "Al", "Al", "Al", "Al", "Al", "Al", "Au", "Au", "Au", "Au", "Au", "Au", "Al", "Al", "Al", "Al", "Al", "Al", "Al", "Al", "Al", "Al", "Al", "Al", "Au", "Au", "Au", "Au", "Au", "Au", "Al", "Al", "Al", "Al", "Al", "Al", "Al", "Al", "Al", "Al", "Al", "Al", "Au", "Au", "Au", "Au", "Au", "Au"], "cartesian_positions_angstrom": [[2.236, 1.607, -15.309], [6.739, 1.515, -15.28], [8.979, 12.062, -15.138], [4.501, 12.06, -15.136], [8.982, 3.65, -15.13], [4.501, 3.65, -15.132], [6.733, 5.796, -15.06], [2.232, 5.827, -15.05], [6.737, 9.948, -15.048], [2.235, 9.962, -14.985], [4.482, 7.871, -14.822], [0.003, 7.87, -14.822], [2.24, 12.239, -13.73], [6.741, 3.544, -13.654], [6.747, 7.879, -13.546], [2.239, 3.578, -13.656], [2.245, 7.898, -13.512], [6.741, 12.138, -13.614], [4.464, -0.046, -12.454], [0.01, -0.049, -12.455], [8.989, 3.103, -12.404], [4.489, 3.103, -12.407], [6.743, 5.744, -12.226], [2.24, 5.76, -12.21], [6.744, 9.928, -12.089], [2.229, 1.561, -12.009], [6.73, 1.537, -12.001], [2.245, 9.384, -11.536], [8.993, 5.125, -10.987], [4.489, 5.123, -10.989], [4.409, 10.69, -10.889], [0.079, 10.689, -10.89], [2.252, 1.539, -9.235], [6.746, 8.166, -9.287], [6.754, 1.492, -9.236], [2.251, 8.033, -9.08], [0.025, 12.492, -8.793], [4.483, 12.492, -8.792], [4.61, 6.516, -8.616], [8.894, 6.523, -8.616], [8.981, 10.999, -6.651], [6.746, 9.482, -6.818], [8.989, 4.69, -6.736], [6.747, 3.198, -6.816], [4.514, 10.999, -6.651], [2.246, 9.594, -6.732], [4.505, 4.687, -6.733], [2.244, 3.219, -6.815], [9.002, 12.537, -4.5], [6.751, 7.905, -4.5], [9.002, 6.213, -4.5], [6.751, 1.58, -4.5], [4.501, 12.537, -4.5], [2.25, 7.905, -4.5], [4.501, 6.213, -4.5], [2.25, 1.58, -4.5], [9.002, 11.068, -2.25], [6.751, 9.598, -2.25], [9.002, 4.744, -2.25], [6.751, 3.273, -2.25], [4.501, 11.068, -2.25], [2.25, 9.598, -2.25], [4.501, 4.744, -2.25], [2.25, 3.273, -2.25], [9.002, 12.537, 0.0], [6.751, 7.905, 0.0], [9.002, 6.213, 0.0], [6.751, 1.58, 0.0], [4.501, 12.537, 0.0], [2.25, 7.905, 0.0], [4.501, 6.213, 0.0], [2.25, 1.58, 0.0], [9.002, 11.068, 2.25], [6.751, 9.598, 2.25], [9.002, 4.744, 2.25], [6.751, 3.273, 2.25], [4.501, 11.068, 2.25], [2.25, 9.598, 2.25], [4.501, 4.744, 2.25], [2.25, 3.273, 2.25], [9.002, 12.537, 4.5], [6.751, 7.905, 4.5], [9.002, 6.213, 4.5], [6.751, 1.58, 4.5], [4.501, 12.537, 4.5], [2.25, 7.905, 4.5], [4.501, 6.213, 4.5], [2.25, 1.58, 4.5], [8.984, 11.059, 6.69], [6.771, 9.534, 6.8], [9.002, 4.605, 6.666], [6.687, 3.2, 6.838], [4.511, 10.989, 6.646], [2.226, 9.589, 6.756], [4.493, 4.751, 6.758], [2.308, 3.192, 6.84], [0.039, 6.337, 8.61], [4.484, 6.46, 8.815], [-0.005, -0.004, 8.81], [4.499, 12.529, 8.782], [2.197, 8.034, 9.08], [6.823, 7.956, 9.12], [6.703, 1.595, 9.201], [2.29, 1.588, 9.203], [4.491, 10.632, 10.801], [8.99, 11.028, 10.995], [4.355, 4.94, 11.081], [0.28, 5.085, 11.17], [6.803, 9.492, 11.738], [2.171, 9.476, 11.735], [6.189, 1.741, 12.075], [2.789, 1.714, 12.086], [2.42, 5.457, 12.48], [8.933, 7.172, 12.555], [4.502, 12.242, 12.576], [-0.003, 0.169, 12.651], [8.972, 2.971, 12.705], [6.013, 5.538, 12.734], [6.814, 7.659, 13.783], [2.084, 7.654, 13.786], [2.25, 12.041, 13.902], [6.748, 12.059, 13.903], [6.804, 3.572, 14.047], [2.154, 3.51, 14.098], [4.46, 7.714, 14.988], [4.488, 3.499, 15.23], [6.744, 9.792, 15.24], [2.235, 9.785, 15.242], [8.994, 11.904, 15.276], [4.498, 11.861, 15.284], [8.963, 7.734, 15.339], [8.968, 3.519, 15.455], [2.244, 5.688, 15.415], [6.773, 1.452, 15.475], [6.77, 5.702, 15.482], [2.233, 1.401, 15.504], [9.011, 5.668, 16.897], [9.0, 1.3, 16.894], [8.989, 9.839, 16.788], [4.489, 5.687, 16.782], [4.51, 1.31, 16.818], [4.493, 9.752, 16.719], [2.276, 5.669, 18.266], [2.267, 1.305, 18.287], [2.256, 9.803, 18.2], [6.712, 5.67, 18.275], [6.735, 1.305, 18.28], [6.725, 9.802, 18.202], [8.999, 7.787, 18.39], [9.003, 3.482, 18.273], [8.999, 11.855, 18.418], [4.495, 7.752, 18.346], [4.502, 3.509, 18.204], [4.499, 11.828, 18.34], [6.74, 3.485, 19.663], [6.737, 11.845, 19.808], [6.74, 7.771, 19.82], [2.264, 3.486, 19.665], [2.262, 11.845, 19.807], [2.252, 7.771, 19.821]]}, "structure_relaxed_in_r2scan": {"lattice_angstrom": [[9.002, 0.0, 0.0], [0.0, 12.648, 0.0], [-2.233, 1.932, 36.339]], "species": ["Al", "Al", "Al", "Al", "Al", "Al", "Al", "Al", "Al", "Al", "Al", "Al", "Au", "Au", "Au", "Au", "Au", "Au", "Al", "Al", "Al", "Al", "Al", "Al", "Al", "Al", "Al", "Al", "Se", "Se", "Se", "Se", "Te", "Te", "Te", "Te", "Cd", "Cd", "Cd", "Cd", "Se", "Cd", "Se", "Cd", "Se", "Cd", "Se", "Cd", "Cd", "Te", "Cd", "Te", "Cd", "Te", "Cd", "Te", "Se", "Cd", "Se", "Cd", "Se", "Cd", "Se", "Cd", "Cd", "Te", "Cd", "Te", "Cd", "Te", "Cd", "Te", "Se", "Cd", "Se", "Cd", "Se", "Cd", "Se", "Cd", "Cd", "Te", "Cd", "Te", "Cd", "Te", "Cd", "Te", "Se", "Cd", "Se", "Cd", "Se", "Cd", "Se", "Cd", "Cd", "Cd", "Cd", "Cd", "Te", "Te", "Te", "Te", "Se", "Se", "Se", "Se", "Cd", "Cd", "Cd", "Cd", "Al", "Al", "Al", "Al", "Al", "Al", "Au", "Au", "Au", "Au", "Au", "Au", "Al", "Al", "Al", "Al", "Al", "Al", "Al", "Al", "Al", "Al", "Al", "Al", "Au", "Au", "Au", "Au", "Au", "Au", "Al", "Al", "Al", "Al", "Al", "Al", "Al", "Al", "Al", "Al", "Al", "Al", "Au", "Au", "Au", "Au", "Au", "Au"], "cartesian_positions_angstrom": [[2.234, 1.614, -15.338], [6.742, 1.524, -15.302], [8.975, 12.082, -15.141], [4.51, 12.081, -15.138], [8.98, 3.645, -15.123], [4.499, 3.647, -15.125], [6.742, 5.781, -15.136], [2.232, 5.832, -15.101], [6.747, 9.966, -15.132], [2.244, 9.965, -15.09], [4.464, 7.892, -14.955], [0.016, 7.888, -14.965], [2.241, 12.224, -13.763], [6.74, 3.557, -13.684], [6.744, 7.886, -13.624], [2.239, 3.574, -13.677], [2.232, 7.937, -13.54], [6.744, 12.136, -13.639], [4.462, -0.099, -12.44], [0.022, -0.097, -12.439], [8.99, 3.132, -12.395], [4.49, 3.132, -12.398], [6.736, 5.758, -12.291], [2.236, 5.77, -12.273], [6.743, 9.94, -12.164], [2.239, 1.55, -12.042], [6.74, 1.538, -12.041], [2.247, 9.274, -11.45], [8.992, 5.199, -11.038], [4.483, 5.198, -11.038], [4.425, 10.637, -10.89], [0.062, 10.634, -10.894], [2.247, 1.513, -9.22], [6.747, 8.122, -9.162], [6.748, 1.486, -9.223], [2.247, 8.016, -8.984], [0.009, 12.47, -8.825], [4.487, 12.472, -8.82], [4.596, 6.482, -8.6], [8.9, 6.483, -8.6], [8.979, 11.018, -6.639], [6.749, 9.525, -6.787], [8.994, 4.668, -6.702], [6.748, 3.185, -6.843], [4.516, 11.016, -6.638], [2.247, 9.641, -6.71], [4.502, 4.668, -6.702], [2.247, 3.196, -6.846], [9.002, 12.537, -4.5], [6.751, 7.905, -4.5], [9.002, 6.213, -4.5], [6.751, 1.58, -4.5], [4.501, 12.537, -4.5], [2.25, 7.905, -4.5], [4.501, 6.213, -4.5], [2.25, 1.58, -4.5], [9.002, 11.068, -2.25], [6.751, 9.598, -2.25], [9.002, 4.744, -2.25], [6.751, 3.273, -2.25], [4.501, 11.068, -2.25], [2.25, 9.598, -2.25], [4.501, 4.744, -2.25], [2.25, 3.273, -2.25], [9.002, 12.537, 0.0], [6.751, 7.905, 0.0], [9.002, 6.213, 0.0], [6.751, 1.58, 0.0], [4.501, 12.537, 0.0], [2.25, 7.905, 0.0], [4.501, 6.213, 0.0], [2.25, 1.58, 0.0], [9.002, 11.068, 2.25], [6.751, 9.598, 2.25], [9.002, 4.744, 2.25], [6.751, 3.273, 2.25], [4.501, 11.068, 2.25], [2.25, 9.598, 2.25], [4.501, 4.744, 2.25], [2.25, 3.273, 2.25], [9.002, 12.537, 4.5], [6.751, 7.905, 4.5], [9.002, 6.213, 4.5], [6.751, 1.58, 4.5], [4.501, 12.537, 4.5], [2.25, 7.905, 4.5], [4.501, 6.213, 4.5], [2.25, 1.58, 4.5], [8.987, 11.055, 6.666], [6.766, 9.56, 6.795], [9.003, 4.62, 6.662], [6.693, 3.221, 6.836], [4.516, 11.006, 6.638], [2.237, 9.616, 6.753], [4.496, 4.752, 6.739], [2.305, 3.213, 6.841], [0.039, 6.361, 8.61], [4.481, 6.468, 8.803], [-0.008, -0.008, 8.788], [4.501, 12.517, 8.806], [2.204, 8.051, 9.044], [6.811, 7.969, 9.08], [6.71, 1.597, 9.171], [2.283, 1.584, 9.173], [4.494, 10.658, 10.827], [8.981, 11.015, 10.93], [4.338, 4.957, 11.052], [0.326, 5.143, 11.162], [6.814, 9.457, 11.742], [2.151, 9.453, 11.74], [6.26, 1.711, 12.079], [2.715, 1.685, 12.093], [2.435, 5.467, 12.478], [8.935, 7.193, 12.577], [4.502, 12.258, 12.603], [0.006, 0.06, 12.661], [8.97, 3.02, 12.685], [5.949, 5.528, 12.739], [6.783, 7.644, 13.825], [2.111, 7.659, 13.828], [2.245, 12.006, 13.932], [6.758, 12.029, 13.932], [6.808, 3.571, 14.052], [2.137, 3.516, 14.108], [4.456, 7.731, 15.053], [4.482, 3.549, 15.243], [6.748, 9.78, 15.286], [2.247, 9.774, 15.293], [9.0, 11.883, 15.298], [4.498, 11.842, 15.295], [8.958, 7.717, 15.34], [8.96, 3.469, 15.462], [2.273, 5.684, 15.425], [6.808, 1.443, 15.487], [6.749, 5.688, 15.498], [2.206, 1.401, 15.51], [9.019, 5.633, 16.876], [9.004, 1.282, 16.911], [9.0, 9.809, 16.798], [4.491, 5.686, 16.812], [4.512, 1.333, 16.753], [4.504, 9.765, 16.761], [2.274, 5.64, 18.241], [2.29, 1.325, 18.258], [2.258, 9.79, 18.229], [6.725, 5.637, 18.252], [6.721, 1.331, 18.249], [6.742, 9.784, 18.225], [9.01, 7.752, 18.369], [9.012, 3.472, 18.278], [9.014, 11.818, 18.398], [4.5, 7.754, 18.342], [4.503, 3.492, 18.212], [4.506, 11.859, 18.308], [6.745, 3.478, 19.664], [6.746, 11.885, 19.767], [6.757, 7.722, 19.806], [2.266, 3.479, 19.668], [2.279, 11.883, 19.778], [2.253, 7.729, 19.816]]}}, {"contact_face": "(110)", "contact_strains_percent": [5.9, 5.2], "area_angstrom2": 85.4, "formula": "Al43Au21Cd32Se18Te18", "electron_barrier_eV": 0.1, "hole_barrier_eV": 1.0, "interface_energy_J_per_m2": 0.65, "k_mesh": [4, 2, 1], "largest_force_eV_per_angstrom": 0.065, "relaxation_settled": true, "thickest_mixed_layer_angstrom": 0.0, "contact_atoms": 64, "contact_atoms_over_3.6_angstrom_from_the_semiconductors": 45, "structure_from_the_learned_potential": {"lattice_angstrom": [[4.501, 6.324, 0.0], [-9.002, 6.324, 0.0], [-4.299, 1.36, 39.875]], "species": ["Au", "Au", "Al", "Al", "Al", "Al", "Al", "Au", "Al", "Al", "Al", "Au", "Au", "Al", "Au", "Al", "Al", "Al", "Se", "Se", "Te", "Cd", "Te", "Te", "Cd", "Cd", "Se", "Cd", "Se", "Cd", "Se", "Cd", "Cd", "Te", "Cd", "Te", "Cd", "Te", "Se", "Cd", "Se", "Cd", "Se", "Cd", "Cd", "Te", "Cd", "Te", "Cd", "Te", "Se", "Cd", "Se", "Cd", "Se", "Cd", "Cd", "Te", "Cd", "Te", "Cd", "Te", "Se", "Cd", "Se", "Cd", "Se", "Cd", "Cd", "Cd", "Te", "Te", "Cd", "Te", "Cd", "Se", "Cd", "Se", "Se", "Cd", "Te", "Cd", "Te", "Cd", "Te", "Se", "Al", "Al", "Al", "Al", "Au", "Au", "Al", "Au", "Al", "Al", "Al", "Al", "Au", "Al", "Au", "Al", "Al", "Al", "Au", "Al", "Al", "Al", "Al", "Al", "Al", "Au", "Au", "Au", "Al", "Al", "Al", "Al", "Al", "Al", "Au", "Au", "Au", "Al", "Al", "Al", "Al", "Al", "Al", "Au", "Au", "Au"], "cartesian_positions_angstrom": [[-3.694, 5.862, -13.918], [-5.126, 10.133, -13.878], [-3.036, 8.452, -13.823], [1.748, 5.407, -13.783], [-5.784, 7.556, -13.798], [-1.501, 4.265, -13.782], [-4.319, 3.24, -13.768], [-2.127, 1.685, -13.686], [0.02, 0.097, -13.721], [-5.354, 5.247, -11.972], [-3.472, 10.7, -11.928], [-1.468, 8.899, -11.85], [0.134, 4.869, -11.85], [-2.05, 6.312, -11.883], [-7.332, 7.045, -11.819], [0.731, 7.386, -11.77], [2.236, 3.34, -11.802], [-0.489, 2.354, -11.732], [-3.543, 5.035, -10.421], [-4.997, 10.117, -10.177], [-2.102, 1.738, -9.502], [-0.129, 5.776, -9.252], [-1.818, 8.204, -9.053], [-6.948, 7.438, -9.003], [4.144, 5.994, -8.674], [-4.233, 6.782, -8.54], [-4.388, 4.803, -6.691], [-2.17, 9.72, -6.686], [-4.621, 10.843, -6.516], [2.106, 3.057, -6.889], [0.002, 4.702, -6.823], [-2.246, 3.208, -6.84], [-4.501, 6.213, -4.5], [-2.25, 7.905, -4.5], [-4.501, 12.537, -4.5], [-6.751, 7.905, -4.5], [0.0, 6.213, -4.5], [2.25, 7.905, -4.5], [-4.501, 4.744, -2.25], [-2.25, 9.598, -2.25], [-4.501, 11.068, -2.25], [2.25, 3.273, -2.25], [0.0, 4.744, -2.25], [-2.25, 3.273, -2.25], [-4.501, 6.213, 0.0], [-2.25, 7.905, 0.0], [-4.501, 12.537, 0.0], [-6.751, 7.905, 0.0], [0.0, 6.213, 0.0], [2.25, 7.905, 0.0], [-4.501, 4.744, 2.25], [-2.25, 9.598, 2.25], [-4.501, 11.068, 2.25], [2.25, 3.273, 2.25], [0.0, 4.744, 2.25], [-2.25, 3.273, 2.25], [-4.501, 6.213, 4.5], [-2.25, 7.905, 4.5], [-4.501, 12.537, 4.5], [-6.751, 7.905, 4.5], [0.0, 6.213, 4.5], [2.25, 7.905, 4.5], [-4.5, 4.764, 6.763], [-2.252, 9.581, 6.783], [-4.53, 11.026, 6.753], [2.224, 3.222, 6.777], [-0.013, 4.707, 6.68], [-2.266, 3.268, 6.733], [-4.449, 6.379, 8.901], [-0.011, 6.161, 8.894], [2.219, 7.885, 8.958], [-6.83, 7.832, 9.028], [-4.584, 12.469, 9.011], [-2.182, 7.997, 9.126], [-2.17, 3.403, 11.078], [-4.469, 4.863, 11.157], [2.016, 3.265, 11.198], [-0.032, 4.882, 11.164], [-4.631, 10.911, 11.257], [-2.232, 9.709, 11.389], [1.895, 7.795, 13.192], [-4.366, 5.711, 13.607], [-7.307, 7.823, 13.607], [-5.008, 11.875, 13.686], [-1.845, 8.852, 14.11], [-0.481, 4.935, 14.467], [-0.606, 2.507, 14.499], [-4.821, 3.607, 16.07], [-3.611, 8.777, 16.09], [-6.23, 7.854, 16.122], [-2.65, 1.968, 16.144], [-5.659, 10.438, 16.172], [1.162, 5.641, 16.216], [-4.228, 6.172, 16.2], [-2.145, 4.629, 16.247], [3.871, 6.593, 16.31], [0.183, 7.734, 18.069], [1.703, 3.52, 18.079], [-7.9, 7.256, 18.054], [-2.609, 6.773, 18.106], [-1.932, 9.342, 18.06], [-5.807, 5.609, 18.113], [-1.066, 2.577, 18.129], [-4.021, 10.952, 18.114], [-0.465, 5.146, 18.197], [1.213, 5.714, 20.116], [-4.853, 3.584, 20.094], [-6.33, 7.814, 20.097], [-2.109, 4.575, 20.139], [-3.532, 8.784, 20.101], [3.965, 6.689, 20.069], [-4.206, 6.196, 20.116], [-5.676, 10.404, 20.062], [-2.699, 1.975, 20.071], [-2.579, 6.767, 22.105], [-4.081, 10.958, 22.079], [-1.097, 2.539, 22.083], [-5.815, 5.62, 22.101], [1.708, 3.513, 22.073], [0.201, 7.751, 22.091], [-7.952, 7.244, 22.086], [-0.434, 5.139, 22.085], [-1.938, 9.352, 22.108], [-6.298, 7.809, 24.052], [1.203, 5.714, 24.052], [-4.86, 3.594, 24.121], [3.881, 6.663, 24.031], [-2.08, 4.575, 24.06], [-3.513, 8.796, 24.123], [-2.71, 1.992, 24.111], [-4.188, 6.194, 24.102], [-5.684, 10.382, 24.086]]}, "structure_relaxed_in_r2scan": {"lattice_angstrom": [[4.501, 6.324, 0.0], [-9.002, 6.324, 0.0], [-4.302, 1.384, 39.887]], "species": ["Au", "Au", "Al", "Al", "Al", "Al", "Al", "Au", "Al", "Al", "Al", "Au", "Au", "Al", "Au", "Al", "Al", "Al", "Se", "Se", "Te", "Cd", "Te", "Te", "Cd", "Cd", "Se", "Cd", "Se", "Cd", "Se", "Cd", "Cd", "Te", "Cd", "Te", "Cd", "Te", "Se", "Cd", "Se", "Cd", "Se", "Cd", "Cd", "Te", "Cd", "Te", "Cd", "Te", "Se", "Cd", "Se", "Cd", "Se", "Cd", "Cd", "Te", "Cd", "Te", "Cd", "Te", "Se", "Cd", "Se", "Cd", "Se", "Cd", "Cd", "Cd", "Te", "Te", "Cd", "Te", "Cd", "Se", "Cd", "Se", "Se", "Cd", "Te", "Cd", "Te", "Cd", "Te", "Se", "Al", "Al", "Al", "Al", "Au", "Au", "Al", "Au", "Al", "Al", "Al", "Al", "Au", "Al", "Au", "Al", "Al", "Al", "Au", "Al", "Al", "Al", "Al", "Al", "Al", "Au", "Au", "Au", "Al", "Al", "Al", "Al", "Al", "Al", "Au", "Au", "Au", "Al", "Al", "Al", "Al", "Al", "Al", "Au", "Au", "Au"], "cartesian_positions_angstrom": [[-3.683, 5.854, -13.932], [-5.121, 10.114, -13.915], [-3.047, 8.426, -13.824], [1.782, 5.413, -13.777], [-5.762, 7.536, -13.792], [-1.517, 4.229, -13.778], [-4.284, 3.233, -13.76], [-2.126, 1.663, -13.728], [0.007, 0.08, -13.724], [-5.353, 5.242, -11.958], [-3.476, 10.678, -11.927], [-1.462, 8.916, -11.894], [0.138, 4.846, -11.876], [-2.038, 6.32, -11.875], [-7.348, 7.021, -11.854], [0.715, 7.391, -11.784], [2.243, 3.309, -11.814], [-0.488, 2.322, -11.74], [-3.549, 5.072, -10.41], [-5.006, 10.114, -10.188], [-2.105, 1.731, -9.508], [-0.133, 5.824, -9.25], [-1.829, 8.22, -8.996], [-6.94, 7.427, -8.946], [4.148, 5.989, -8.686], [-4.225, 6.782, -8.506], [-4.381, 4.792, -6.665], [-2.183, 9.752, -6.674], [-4.634, 10.848, -6.508], [2.098, 3.072, -6.893], [0.0, 4.716, -6.82], [-2.236, 3.211, -6.862], [-4.501, 6.213, -4.5], [-2.25, 7.905, -4.5], [-4.501, 12.537, -4.5], [-6.751, 7.905, -4.5], [0.0, 6.213, -4.5], [2.25, 7.905, -4.5], [-4.501, 4.744, -2.25], [-2.25, 9.598, -2.25], [-4.501, 11.068, -2.25], [2.25, 3.273, -2.25], [0.0, 4.744, -2.25], [-2.25, 3.273, -2.25], [-4.501, 6.213, 0.0], [-2.25, 7.905, 0.0], [-4.501, 12.537, 0.0], [-6.751, 7.905, 0.0], [0.0, 6.213, 0.0], [2.25, 7.905, 0.0], [-4.501, 4.744, 2.25], [-2.25, 9.598, 2.25], [-4.501, 11.068, 2.25], [2.25, 3.273, 2.25], [0.0, 4.744, 2.25], [-2.25, 3.273, 2.25], [-4.501, 6.213, 4.5], [-2.25, 7.905, 4.5], [-4.501, 12.537, 4.5], [-6.751, 7.905, 4.5], [0.0, 6.213, 4.5], [2.25, 7.905, 4.5], [-4.5, 4.763, 6.749], [-2.252, 9.59, 6.784], [-4.531, 11.023, 6.743], [2.224, 3.225, 6.785], [-0.012, 4.705, 6.672], [-2.268, 3.274, 6.734], [-4.447, 6.362, 8.894], [-0.021, 6.165, 8.882], [2.218, 7.878, 8.942], [-6.835, 7.813, 9.021], [-4.596, 12.447, 9.013], [-2.192, 7.997, 9.116], [-2.181, 3.393, 11.073], [-4.469, 4.854, 11.127], [2.0, 3.242, 11.2], [-0.032, 4.86, 11.129], [-4.645, 10.877, 11.23], [-2.228, 9.72, 11.386], [1.876, 7.787, 13.166], [-4.397, 5.677, 13.6], [-7.423, 7.783, 13.658], [-5.05, 11.807, 13.681], [-1.834, 8.883, 14.103], [-0.493, 5.018, 14.457], [-0.676, 2.616, 14.417], [-4.784, 3.603, 16.076], [-3.604, 8.787, 16.072], [-6.222, 7.861, 16.109], [-2.588, 1.99, 16.144], [-5.651, 10.451, 16.164], [1.156, 5.654, 16.225], [-4.213, 6.192, 16.209], [-2.12, 4.635, 16.269], [3.865, 6.598, 16.323], [0.205, 7.732, 18.049], [1.711, 3.526, 18.073], [-7.902, 7.26, 18.079], [-2.589, 6.792, 18.096], [-1.916, 9.35, 18.07], [-5.808, 5.61, 18.103], [-1.054, 2.594, 18.159], [-3.997, 10.943, 18.126], [-0.451, 5.151, 18.232], [1.223, 5.721, 20.132], [-4.842, 3.588, 20.1], [-6.326, 7.828, 20.104], [-2.104, 4.574, 20.156], [-3.516, 8.785, 20.098], [3.982, 6.695, 20.096], [-4.208, 6.199, 20.13], [-5.663, 10.408, 20.08], [-2.696, 1.978, 20.084], [-2.578, 6.789, 22.119], [-4.065, 10.97, 22.094], [-1.098, 2.547, 22.1], [-5.813, 5.621, 22.116], [1.715, 3.51, 22.074], [0.202, 7.753, 22.104], [-7.946, 7.257, 22.11], [-0.427, 5.147, 22.095], [-1.927, 9.36, 22.107], [-6.29, 7.832, 24.065], [1.215, 5.723, 24.054], [-4.854, 3.606, 24.131], [3.882, 6.673, 24.047], [-2.086, 4.56, 24.062], [-3.514, 8.801, 24.12], [-2.712, 1.994, 24.119], [-4.183, 6.201, 24.108], [-5.673, 10.398, 24.088]]}}], "notes_on_the_results": {"notes": ["in cells 1, 2 and 4 the two interfaces together are rich in the semiconductor's anions, as the search could choose among a face's endings and add atoms; a real contact with fewer to draw on could have another barrier", "at electron barriers under 0.14 eV the Fermi level is inside r²SCAN's own conduction band, whose electrons may hold the barrier up", "the search could add or remove atoms at the chemical potentials given, as if from a reservoir, and the interface energy includes what that gained; had the two crystals been their only source, with pure elements left over or the alloy's proportions shifted, the same cells would give 0.96 J/m², or less if those elements reacted in turn"]}, "run_times": ["structure search with the learned potential PET-MAD, 4 runs (83 to 165 atoms): 395 to 906 s each on 16 vCPUs (AMD EPYC, Intel Xeon).", "r²SCAN relaxation in our DFT code, 4 runs (83 to 165 atoms): 58 to 358 s each on 16 vCPUs (AMD EPYC).", "r²SCAN single point in our DFT code (83 atoms): 295 s on 16 vCPUs (AMD EPYC).", "r²SCAN single point in our DFT code (165 atoms): 110 s on 60 vCPUs (Intel Xeon).", "r²SCAN single point in our DFT code, 2 runs (132 to 160 atoms): 217 to 564 s each on 16 vCPUs (AMD EPYC, Intel Xeon)."]}